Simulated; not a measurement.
{"formula": "NbSe2", "space_group": "P6_3/mmc", "property": "a calculation that gave no result", "of": {"calculation": "the phonons' Boltzmann equation", "settings": {"functional": "r2SCAN", "temperature": 300, "grain": 100}}, "method": {"name": "the phonons' Boltzmann equation, for the crystal as relaxed in r²SCAN+rVV10", "program": "dft"}, "notes": ["The remaining notes are on the crystal's structure and ground state.", "r²SCAN+rVV10 can give a metal moments that are too large, or that the real one lacks, and can choose the wrong order."], "caution": "The crystal's structure or ground state is in some doubt; see the notes after the results.", "structure": {"cell": {"a": 3.475, "c": 12.811}, "sites": [["Nb", "2b", 0, 0, 0.25], ["Se", "4f", "1/3", "2/3", 0.12]], "relaxed_in": "r²SCAN+rVV10", "starting_structure": "a measured one from the Crystallography Open Database"}, "ground_state": {"method": "r²SCAN+rVV10", "program": "dft", "energy_above_hull_meV_per_atom": 0, "magnetic_order": "ferromagnetic", "kind_of_order_is_decided_in_this_method": false}, "notes_on_the_results": {"notes": ["The conductivity isn't settled, since in 17 of the 46 pairs of displaced supercells the electrons settled with other magnetic moments than the crystal's at rest. The supercells have other k-points and another smearing than the ground state, which can change a metal's moments too.", "The remaining notes are on the crystal's structure and ground state.", "The magnetic order is undecided, since the lowest states are too close to rank with confidence.", "The gap depends on the order: in r²SCAN+rVV10 and on the same k-points, another state, with opposed spins and no net moment, has a gap of 0.22 eV."]}, "run_times": {"this_calculation": ["Drawing of randomly displaced supercells: 1 s on 4 vCPUs (AMD EPYC).", "r²SCAN+rVV10 single point, 96 runs (spin-polarised): from 19 s (18 atoms, 32 k-points) to 2.8 min (30 atoms, 28 k-points) on 16 vCPUs, summing to 70 min.", "Together these used 19 vCPU-hours."]}}